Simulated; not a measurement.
{"step": "cyclo[CCHCHCHCH]* → CHCHCHCHC*", "face": "TiN(100)", "about": "Part of a network of reactions for the thermal atomic layer deposition of TiN on itself. The slab was cut from the crystal at rev-vdW-DF2's lattice (a = 4.230 Å), and is 6.4 Å thick, with its lowest 50% of atoms held and N and Ti outermost. In rev-vdW-DF2 it had the lowest surface energy of 6 endings with the film's own formula, of 6 low-index faces that aren't polar, each in its smallest cell. In rev-vdW-DF2's tests of this slab with Cl, CO and an adatom, a finer k-mesh than the energies' moved an energy of adsorption by up to 0.03 eV (1.4%), a wider cell (where the site was the same) by 0.010 eV (0.5%), and more held layers by 0.12 eV (6.2%), where the percentages are of those energies' mean size. Its low work function can bring the program's warning of density in the vacuum, but 7.5 Å more vacuum moved the energies of NH₃, NH₂ and Br by under 0.001 eV (0.1% of their binding). Vibrations are taken on a rigid slab, so by the reduced mass the stretch of a bond to one of its N, other than H's, can be a quarter or more too low.", "method": "Plane-wave PAW DFT in our DFT code. rev-vdW-DF2 made the structures and vibrations, from starts that learned potentials proposed, and r²SCAN+rVV10, optB88-vdW and RPBE are single points on those structures. optB88-vdW is close kin to rev-vdW-DF2, so their agreement shows little, and RPBE has no dispersion, so it binds large fragments too weakly. A star marks what is adsorbed. Each fragment is alone in its cell on a clean face, where a film that grows is crowded and rough. Energies are electronic, with no zero-point energy unless they say so. The slab is Ti48N48, with its lowest 48 atoms held, in a cell of 1.07 nm² by 25 Å, with a dipole correction. Its k-mesh is 2×2 shifted for structures and 3×3 for energies, which are extrapolated from a Gaussian smearing of 0.2 eV. Each energy had a search for lower electronic states. rev-vdW-DF2's also tested for a magnet, and the other methods have spin only where it found one. Wavenumbers are with the slab held still, so by the reduced mass the stretch of a bond to one of its atoms is too low, by up to about half where that atom is much the lighter. Reactants and products are each at their lowest found, and apart, from runs that aren't among those timed here. Atoms count as bonded within 1.22 times the sum of their covalent radii plus 0.1 Å, and hollows of different stacking aren't told apart.", "search": "The learned potential PET-MAD began 18 scans and 40 guesses with the bonds half made, and refined the lowest, which it also tried at 24 other places. Another learned potential climbed from 32 copies of the lowest tops. DFT tried 3 of the lowest paths, and a lower one may exist. Moves between sites and conformers are taken to be faster than the step. One calculator jumped between all these structures, which is the likely cause of any warning on its trajectory's energy.", "known_errors": ["Against 15 barriers of small molecules on Ru, Rh, Ir and NiAl, derived from measurements (three are those of functionals that match molecular beams, one of them RPBE), the mean absolute error was 0.41 eV (46% of the mean size) in rev-vdW-DF2, 0.50 (55%) in r²SCAN+rVV10, 0.35 (39%) in optB88-vdW and 0.16 (18%) in RPBE. On average rev-vdW-DF2 put the 7 from the gas 0.56 eV (77%) too low, the 5 splittings on the surface 0.29 eV (31%) too low and the 3 recombinations 0.28 eV (22%) too high. In rev-vdW-DF2, 29 differences between them of over 0.2 eV (0.87 on average) were 58% off, and 86% had the right sign. So rev-vdW-DF2 missed our pass mark (0.2 eV and 25%, with differences under 50% off and 85% right in sign). RPBE met it. Trends between faces are barely tested. No measured case had a halogen, a precursor or a large ligand, or was on Mo or a silicide.", "A random 162 steps were searched again on PET-MAD alone, about three times as hard and from another seed. In rev-vdW-DF2 its top was over 0.1 eV lower (about 14% of a typical barrier) in 24, and that much higher in 11. Only 10 of the lower ones were converged saddles that lead to the products, and those were at most 0.5 eV lower.", "As a test of the program alone, VASP made r²SCAN+rVV10 single points on the same structures for 1099 steps of smaller fragments without spin. Its barriers differed from our DFT code's by a mean 0.004 eV (0.6% of their mean size), and by at most 0.03."], "outcome": "The top is a saddle that was converged on DFT's forces, with a negative curvature along its mode. DFT relaxations from its two sides gave the structures before and after it. Those could stop at 0.05 eV/Å, so either may be a shelf and no true minimum.", "top_above_the_reactants_eV": {"rev-vdW-DF2": 1.86, "r²SCAN+rVV10": 1.93, "optB88-vdW": 1.9, "RPBE": 2.0, "range": "0.14 eV, 7% of their mean size (0.07 eV without RPBE)"}, "reaction_energy_eV": {"rev-vdW-DF2": 1.48, "r²SCAN+rVV10": 1.59, "optB88-vdW": 1.49, "RPBE": 1.42, "range": "0.17 eV, 11% of their mean size (0.11 eV without RPBE)", "signs": "agree"}, "rates": {"about": "By transition-state theory, at kT/h over the highest in free energy of the top and the two sides, with no tunnelling, diffusion or count of equivalent paths. Where two fragments meet, a constant is per site, and is to be multiplied by both coverages. The adsorbate's atoms vibrate harmonically on a rigid slab, with imaginary modes and those under 50 cm⁻¹ raised to that, which understates the entropy of what is loosely bound.", "°C": [200, 300, 400], "forward": {"rev-vdW-DF2_zero_point_change_to_the_top_eV": -0.08, "rev-vdW-DF2_prefactor_over_the_top_at_300_°C_per_s": "2.2e+12", "log10_rate_constant_per_s": {"rev-vdW-DF2": [-6.6, -3.2, -0.9], "r²SCAN+rVV10": [-7.3, -3.8, -1.4], "optB88-vdW": [-7.0, -3.6, -1.2], "RPBE": [-8.2, -4.5, -2.0], "range": [1.6, 1.3, 1.1], "range_without_RPBE": [0.7, 0.6, 0.5]}}, "backward": {"rev-vdW-DF2_zero_point_change_to_the_top_eV": -0.08, "rev-vdW-DF2_prefactor_over_the_top_at_300_°C_per_s": "3.7e+12", "log10_rate_constant_per_s": {"rev-vdW-DF2": [9.4, 10.0, 10.4], "r²SCAN+rVV10": [9.9, 10.4, 10.7], "optB88-vdW": [9.1, 9.7, 10.2], "RPBE": [7.2, 8.2, 8.9], "range": [2.7, 2.2, 1.8], "range_without_RPBE": [0.8, 0.7, 0.5]}}}, "in_rev-vdW-DF2": {"apart": {"cyclo[CCHCHCHCH]*": "C to 1 Ti (×3)", "CHCHCHCHC*": "C to 1 N and 2 Ti; C to 1 Ti (×2)"}, "along_the_path": {"before": {"eV_against_the_top_on_the_structures_mesh": -0.95, "parting_C1–C2_Å": 1.53, "bonded": "C to 1 N and 3 Ti; C to 1 Ti (×2)"}, "top": {"eV_against_the_top_on_the_structures_mesh": 0.0, "parting_C1–C2_Å": 2.32, "bonded": "C to 1 N and 3 Ti; C to 1 Ti (×3)"}, "after": {"eV_against_the_top_on_the_structures_mesh": -0.18, "parting_C1–C2_Å": 2.99, "bonded": "C to 1 N and 2 Ti; C to 1 Ti (×3)"}}, "at_the_top": {"bonds_to_the_slab_Å": {"C1–N(s)": [1.43], "C1–Ti(s)": [2.08, 2.47, 2.6], "C2–Ti(s)": [2.03], "C6–Ti(s)": [2.66], "C8–Ti(s)": [2.31]}, "own_bonds_Å": {"C2–H3": 1.1, "C2–C4": 1.42, "C4–H5": 1.1, "C4–C6": 1.39, "C6–H7": 1.09, "C1–C8": 1.44, "C6–C8": 1.47, "C8–H9": 1.1}, "bader_charge_e": -0.92, "bader_charges_e": {"C1": -0.07, "C2": -0.46, "H3": 0.01, "C4": -0.07, "H5": 0.02, "C6": -0.15, "H7": 0.01, "C8": -0.23, "H9": 0.01}, "work_function_eV": {"clean": 3.17, "with_it": 3.57}, "d_band_centre_of_the_bonded_atoms_when_clean_eV": 0.79, "largest_move_of_a_slab_atom_Å": 0.36, "wavenumbers_cm-1": "259i 130 147 224 262 343 456 473 568 632 648 691 782 816 876 980 987 1071 1123 1167 1275 1337 1413 2934 2954 2976 3047", "structure_Å": "C1 0.00 0.00 1.21; C2 1.65 1.34 2.15; H3 2.45 1.13 2.88; C4 0.60 2.20 2.58; H5 0.86 3.11 3.15; C6 -0.75 1.92 2.40; H7 -1.51 2.58 2.83; C8 -1.07 0.54 2.01; H9 -1.47 -0.10 2.82; Ti(s) -2.14 0.19 -0.01; Ti(s) 2.15 1.05 0.20; Ti(s) 0.47 -1.56 -0.08; N(s) 0.06 0.64 -0.07; Ti(s) -0.41 2.81 -0.08"}}, "run_times": ["a search for a fragment's poses with the learned potential PET-MAD (105 atoms): 627 s on 16 vCPUs (AMD EPYC).", "a search for a step's saddles with the learned potential PET-MAD (105 atoms): 568 s on 16 vCPUs (Intel Xeon).", "rev-vdW-DF2 search for a saddle and its ends in our DFT code, with the learned potential PET-MAD choosing the steps, 2 runs (105 atoms): 386 to 670 s each on 16 vCPUs (AMD EPYC).", "rev-vdW-DF2 relaxation of a slab in our DFT code (96 atoms): 72 s on 16 vCPUs (Intel Xeon).", "rev-vdW-DF2 single point on a slab in our DFT code, with a search for lower electronic states, 3 runs (96 to 105 atoms): 53 to 353 s each on 16 vCPUs (AMD EPYC, Intel Xeon).", "r²SCAN+rVV10 single point on a slab in our DFT code, with a search for lower electronic states, 2 runs (96 to 105 atoms): 141 to 196 s each on 16 vCPUs (AMD EPYC).", "optB88-vdW single point on a slab in our DFT code, with a search for lower electronic states, 2 runs (96 to 105 atoms): 53 to 75 s each on 16 vCPUs (AMD EPYC, Intel Xeon).", "RPBE single point on a slab in our DFT code, with a search for lower electronic states, 2 runs (96 to 105 atoms): 114 to 125 s each on 16 vCPUs (Intel Xeon).", "searches for saddles and their ends with a learned potential, and not DFT (105 atoms): 9 s on one shared H100.", "rev-vdW-DF2 force constants of an adsorbate by finite differences in our DFT code, 2 runs (105 atoms): 398 to 497 s each on 16 vCPUs (AMD EPYC)."]}